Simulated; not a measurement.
{"formula": "C32H36N2", "space_group": "P-1", "property": "Bader charges", "method": {"name": "r²SCAN+rVV10, with Bader's analysis of the density", "program": "our DFT code", "known_error": "In our tests on over 100 crystals, our DFT code's and VASP's mean charges of an element differed by 0.01 e in the median, and by about 0.3 e at most, in perchlorates, where our DFT code's match a calculation with all the electrons."}, "notes": ["Sites are numbered by element in the order of the structure's list, and are given only where an element's atoms differ by 0.05 e or more.", "A Bader charge is not an oxidation state: in a salt it's usually smaller, and in an alloy it also counts how the atoms share the space.", "Our own script averages the atoms' charges, and gives any maximum of the density on a bond between two like atoms of a non-metal or metalloid to those atoms."], "caution": "The crystal's structure or ground state is in some doubt; see the notes after the results.", "values": {"mean_charges_e": {"C": 0.05, "H": 0.02, "N": -1.17}, "charges_of_unlike_sites_e": {"C1": 0.4, "C2": 0.02, "C3": 0.0, "C4": -0.04, "C5": 0.35, "C6": 0.02, "C7": 0.36, "C8": 0.03, "C9": -0.05, "C10": -0.04, "C11": -0.05, "C12": -0.04, "C13": -0.04, "C14": -0.05, "C15": -0.04, "C16": -0.01, "H1": -0.02, "H2": 0.0, "H3": 0.05, "H4": 0.06, "H5": 0.0, "H6": -0.02, "H7": 0.04, "H8": 0.01, "H9": 0.03, "H10": -0.01, "H11": 0.05, "H12": 0.04, "H13": 0.02, "H14": 0.0, "H15": 0.03, "H16": 0.0, "H17": 0.04, "H18": 0.03}, "mean_basin_volumes_Å3": {"C": 9.9, "H": 6.8, "N": 10.9}}, "structure": {"cell": {"a": 6.036, "b": 8.446, "c": 12.295, "alpha": 83.54, "beta": 79.79, "gamma": 72.39}, "sites": [["C", "2i", 0.0081, 0.0391, 0.3857], ["C", "2i", 0.0139, 0.7761, 0.9516], ["C", "2i", 0.1255, 0.0676, 0.5605], ["C", "2i", 0.1312, 0.1027, 0.4463], ["C", "2i", 0.2123, 0.8056, 0.7568], ["C", "2i", 0.213, 0.1105, 0.0854], ["C", "2i", 0.212, 0.1213, 0.2083], ["C", "2i", 0.2269, 0.8121, 0.8781], ["C", "2i", 0.2319, 0.1463, 0.627], ["C", "2i", 0.2333, 0.5451, 0.3137], ["C", "2i", 0.2962, 0.5545, 0.1993], ["C", "2i", 0.3422, 0.6108, 0.3804], ["C", "2i", 0.3881, 0.2335, 0.5925], ["C", "2i", 0.4167, 0.3086, 0.7809], ["C", "2i", 0.4739, 0.6262, 0.1527], ["C", "2i", 0.4838, 0.3117, 0.6652], ["H", "2i", 0.0223, 0.6455, 0.9454], ["H", "2i", 0.018, 0.7908, 0.0384], ["H", "2i", 0.0947, 0.49, 0.3511], ["H", "2i", 0.1694, 0.1334, 0.715], ["H", "2i", 0.2237, 0.6776, 0.7391], ["H", "2i", 0.2116, 0.2479, 0.2234], ["H", "2i", 0.2277, 0.1874, 0.4049], ["H", "2i", 0.2311, -0.019, 0.0716], ["H", "2i", 0.2082, 0.5063, 0.1468], ["H", "2i", 0.2337, 0.9365, 0.8917], ["H", "2i", 0.2882, 0.6071, 0.4695], ["H", "2i", 0.2796, 0.253, 0.8194], ["H", "2i", 0.359, 0.839, 0.7039], ["H", "2i", 0.3664, 0.1416, 0.0372], ["H", "2i", 0.3699, 0.0339, 0.2351], ["H", "2i", 0.39, 0.7228, 0.8979], ["H", "2i", 0.458, 0.2443, 0.505], ["H", "2i", 0.4727, 0.3687, 0.9364], ["N", "2i", 0.0083, 0.0782, 0.2712]], "relaxed_in": "r²SCAN+rVV10", "starting_structure": "a measured one from the Crystallography Open Database"}, "ground_state": {"method": "r²SCAN+rVV10", "program": "our DFT code", "energy_above_hull_meV_per_atom": 137, "magnetic_order": "none"}, "notes_on_the_results": {"notes": ["The remaining notes are on the crystal's structure and ground state.", "Its volume ends 5% smaller than in the measured structure from which it began. The calculation leaves out thermal and zero-point expansion.", "In our tests on crystals of molecules, so narrow a gap in r²SCAN+rVV10 was typically 25 to 40% narrower than HSE06's, which may itself be too narrow."]}, "run_times": {"this_property": ["Our DFT code, r²SCAN+rVV10 single point with Bader charges (70 atoms, 80 k-points): 23 s on 16 vCPUs (AMD EPYC)."]}}